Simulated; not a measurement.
{"formula": "Ti3Pd2Cu2As4", "space_group": "Pm", "property": "relaxed structure and formation energy", "method": {"name": "r²SCAN", "program": "dft", "known_error": "On compounds other than oxides and halides in our tests, it missed measured formation enthalpies by 0.06 eV per atom and volumes by 1.6% on average. Its competing phases and elements may have used any of our builds. Put on one zero, their energies agreed within 0.13 meV per atom in nine of ten, but about one magnetic run in fifty ended in another state."}, "notes": ["A learned potential took the relaxation's first steps, and DFT finished it. No distortion of lower symmetry was looked for, except any that an order of spins or orbitals brings, so the crystal may be unstable against one.", "The hull is built from a list of measured and predicted phases of these elements, in the same method. Most of those were relaxed by a learned potential and then loosely by DFT, which in a few left the potential's cell as it was.", "In our tests the cohesive energies of 22 transition metals missed by 0.4 eV per atom on average, and a compound carries its elements' errors in proportion.", "The states at the Fermi level are averaged over about 0.1 eV.", "A label such as Ti1 counts that element's sites, in the structure's order.", "Our list of phases has no other structure of this formula, so none was compared."], "caution": "Some of these results are doubtful; see the notes after them.", "values": {"formation_energy_eV_per_atom": -0.617, "energy_above_hull_meV_per_atom": 63, "cohesive_energy_eV_per_atom": 4.39, "band_gap_eV": 0.0, "states_at_fermi_level_per_eV_per_atom": 0.47, "unenhanced_sommerfeld_coefficient_mJ_per_K2_per_mol_of_atoms": 1.11, "density_g_per_cm3": 7.32, "volume_Å3_per_atom": 16.16, "magnetic_order": "antiferromagnetic", "kind_of_order_is_decided_in_this_method": false, "net_moment_μB_per_formula_unit": 0.0, "dimensions_of_bonding": 3, "is_polar": true, "nearest_neighbours_Å": {"Cu–As": 2.36, "Pd–As": 2.44, "Ti–As": 2.52}, "neighbours": {"Ti1": "5 As (2 at 2.61, 1 at 2.67 and 2 at 2.83 Å), 3 Pd (2 at 2.85 and 1 at 3.07 Å), 3 Cu (1 at 2.90 and 2 at 2.98 Å) and 4 Ti (2 at 3.23, 1 at 3.33 and 1 at 3.34 Å)", "Ti2": "5 As (1 at 2.52, 2 at 2.65 and 2 at 2.66 Å), 3 Pd (2 at 2.91 and 1 at 2.96 Å), 3 Cu (2 at 3.02 and 1 at 3.22 Å) and 2 Ti at 3.33 and 3.34 Å", "Ti3": "5 As (2 at 2.61, 1 at 2.69 and 2 at 2.80 Å), 3 Cu (1 at 2.83 and 2 at 2.99 Å), 3 Pd (2 at 2.85 and 1 at 3.00 Å) and 2 Ti at 3.23 Å", "Pd1": "4 As (1 at 2.44, 2 at 2.55 and 1 at 2.59 Å), 4 Ti (2 at 2.85, 1 at 2.96 and 1 at 3.07 Å) and 2 Pd at 2.86 Å [PdAs₄ tetrahedron, angles 95 to 122°]", "Pd2": "4 As (2 at 2.48, 1 at 2.50 and 1 at 2.63 Å), 5 Ti (2 at 2.85, 2 at 2.91 and 1 at 3.00 Å) and 2 Pd at 2.86 Å [PdAs₄ tetrahedron, angles 91 to 121°]", "Cu1": "4 As (1 at 2.36, 2 at 2.43 and 1 at 2.53 Å), 2 Cu at 2.57 Å and 4 Ti (1 at 2.90, 2 at 2.99 and 1 at 3.22 Å) [CuAs₄ tetrahedron, angles 96 to 116°]", "Cu2": "4 As (1 at 2.42, 2 at 2.43 and 1 at 2.47 Å), 2 Cu at 2.57 Å and 5 Ti (1 at 2.83, 2 at 2.98 and 2 at 3.02 Å) [CuAs₄ tetrahedron, angles 97 to 118°]", "As1": "3 Cu (2 at 2.43 and 1 at 2.53 Å), 1 Pd at 2.44 Å and 3 Ti (1 at 2.52 and 2 at 2.80 Å)", "As2": "1 Cu at 2.36 Å, 3 Pd (2 at 2.48 and 1 at 2.59 Å) and 3 Ti (2 at 2.61 and 1 at 2.67 Å)", "As3": "1 Cu at 2.42 Å, 3 Pd (2 at 2.55 and 1 at 2.63 Å) and 5 Ti (2 at 2.61, 2 at 2.66 and 1 at 2.69 Å)", "As4": "3 Cu (2 at 2.43 and 1 at 2.47 Å), 1 Pd at 2.50 Å and 4 Ti (2 at 2.65 and 2 at 2.83 Å)"}, "lowest_mixture_of_other_formulas": [{"formula": "TiAs", "space_group": "P6_3/mmc", "share_of_atoms": 0.545, "formation_energy_eV_per_atom": -1.06, "structure_is_from": "the Materials Project"}, {"formula": "Pd7As3", "space_group": "R-3", "share_of_atoms": 0.248, "formation_energy_eV_per_atom": -0.376, "structure_is_by_analogy": true}, {"formula": "Cu", "share_of_atoms": 0.182}, {"formula": "PdAs2", "space_group": "Pa-3", "share_of_atoms": 0.025, "formation_energy_eV_per_atom": -0.345, "structure_is_from": "the Materials Project"}], "energy_above_that_mixture_meV_per_atom": 63}, "structure": {"cell": {"a": 6.335, "b": 3.766, "c": 7.453, "beta": 91.6}, "sites": [["Ti", "1a", 0, 0, 0], ["Ti", "1a", 0.4965, 0, 0.8608], ["Ti", "1b", 0.0834, 0.5, 0.3474], ["Pd", "1a", 0.3964, 0, 0.247], ["Pd", "1b", 0.6925, 0.5, 0.1118], ["Cu", "1a", 0.908, 0, 0.6168], ["Cu", "1b", 0.1557, 0.5, 0.7244], ["As", "1a", 0.2997, 0, 0.5618], ["As", "1a", 0.801, 0, 0.3114], ["As", "1b", 0.2848, 0.5, 0.0337], ["As", "1b", 0.774, 0.5, 0.7862]], "relaxed_in": "r²SCAN", "before_relaxation": {"source": "a calculated one from the Open Quantum Materials Database", "space_group": "Pm", "cell": {"a": 6.339, "b": 3.784, "c": 7.52, "beta": 91.69}, "sites": [["Ti", "1a", 0, 0, 0], ["Ti", "1a", 0.4971, 0, 0.8633], ["Ti", "1b", 0.0847, 0.5, 0.3488], ["Pd", "1a", 0.3973, 0, 0.2481], ["Pd", "1b", 0.6932, 0.5, 0.1123], ["Cu", "1a", 0.9095, 0, 0.6163], ["Cu", "1b", 0.1613, 0.5, 0.7259], ["As", "1a", 0.3058, 0, 0.5629], ["As", "1a", 0.8024, 0, 0.3109], ["As", "1b", 0.284, 0.5, 0.0359], ["As", "1b", 0.7745, 0.5, 0.7864]]}}, "notes_on_the_results": {"notes": ["Through its 5 As, Ti1 shares edges with 6 Ti, 3 Pd and 3 Cu, and corners with 4 Ti (Ti–As–Ti 133 to 145°), 5 Pd and 3 Cu. Through its 5 As, Ti2 shares edges with 4 Ti, 3 Pd and 3 Cu, and corners with 8 Ti (Ti–As–Ti 133 to 145°), 3 Pd and 5 Cu. Through its 5 As, Ti3 shares edges with 4 Ti, 3 Pd and 3 Cu, and corners with 4 Ti (Ti–As–Ti 133 to 136°), 5 Pd and 3 Cu. Through its 4 As, Pd1 shares edges with 4 Ti and 2 Pd, and corners with 8 Ti, 2 Pd (Pd–As–Pd 95°) and 6 Cu. Through its 4 As, Pd2 shares edges with 5 Ti and 2 Pd, and corners with 5 Ti, 2 Pd (Pd–As–Pd 99°) and 6 Cu. Through its 4 As, Cu1 shares edges with 4 Ti and 2 Cu, and corners with 6 Ti, 6 Pd and 2 Cu (Cu–As–Cu 101°). Through its 4 As, Cu2 shares edges with 5 Ti and 2 Cu, and corners with 5 Ti, 6 Pd and 2 Cu (Cu–As–Cu 102°).", "The formation energy is relative to ω-Ti (lower in r²SCAN than its usual form), fcc Pd (ferromagnetic in r²SCAN, unlike the real metal; the moments lower that metal by about 10 meV per Pd atom), fcc Cu and black As (not its usual form).", "The magnetic order is undecided, since the lowest states are too close to rank with confidence. DFT often gives a metal weak moments that the real one lacks, so this one's may not be real."]}, "run_times": {"relaxation_and_ground_state": ["The learned potential PET-MAD, first guess at the structure, which DFT may not use (11 atoms): 14 s on 4 vCPUs (AMD EPYC).", "r²SCAN single point, 2 runs (11 atoms): 19 s (192 k-points, light settings) and 23 s (54 k-points, spin-polarised) on 4 vCPUs (Intel Xeon).", "r²SCAN single point, 26 runs: from 9 s (11 atoms, 192 k-points, spin-polarised, light settings) to 3.9 min (22 atoms, 112 k-points, spin-polarised, light settings) on 16 vCPUs, summing to 23 min.", "r²SCAN relaxation, 3 runs: from 18 s (11 atoms, 216 k-points, 5 steps) to 2.5 min (22 atoms, 240 k-points, spin-polarised, 5 steps) on 16 vCPUs (AMD EPYC), summing to 3.3 min.", "r²SCAN single point, 4 runs (22 atoms, spin-polarised, light settings): from 1.9 min to 5.2 min (both of those: 90 k-points) on 16 vCPUs, summing to 17 min.", "r²SCAN single point with band energies (22 atoms, 240 k-points, bands at 220 k-points, spin-polarised): 6.0 min on 16 vCPUs (Intel Xeon).", "Together these used 13 vCPU-hours."]}}